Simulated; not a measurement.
{"formula": "Au4Zn2In", "space_group": "Cmcm", "property": "optical response and colour of a metal", "method": {"name": "r²SCAN", "program": "dft", "known_error": "In our tests on 21 metals, its reflectance near 633 nm missed the measured one by 4 percentage points in the median, but by 19 to 28 in copper, TiN and AuAl₂, and in an earlier test by 38 in VN."}, "notes": ["The spectrum is that of independent particles, without local fields or spin–orbit coupling. The free electrons' damping isn't calculated, but taken as 0.1 eV. The transitions between bands are smeared by 0.1 eV, and their lifetimes, which would smooth peaks and dips, are left out.", "A reflectance is a flat surface's at normal incidence, and the colour is that of its mirror reflection in daylight. They and ε are means over polarisations. The film is free-standing and has that mean ε, and the sunlight is AM1.5G. The sphere is far smaller than the wavelength, and a value for a range is a mean over photon energy.", "r²SCAN puts the filled d bands of Au too high, so any transitions from them begin too low, in a true metal by some tenths of an eV.", "The lowest plasmon is taken as the first energy at which ε₁ rises through zero with an ε₂ under 2, or under 5 if that zero is sharp. The strongest peak of energy loss can lie far higher. Over 8 eV ε₁ often grazes zero, so the plasmon can be many eV wide, and another zero could have counted. Its energy hasn't been tested against measurement."], "values": {"unscreened_plasma_energy_of_free_electrons_eV": 6.55, "least_unscreened_plasma_energy_over_polarisations_eV": 5.21, "polarisation_of_plasmon_and_onset": "along a", "lowest_plasmon_eV": 10.65, "interband_onset_eV": null, "reflectance_percent": {"450 nm": 77, "550 nm": 76, "633 nm": 79, "650 nm": 79}, "permittivity_at_633_nm": {"ε1": -24, "ε2": 20}, "interband_ε2": {"0.5 eV": 152, "0.75 eV": 73, "1 eV": 39, "1.25 eV": 29, "1.5 eV": 28, "2 eV": 18, "3 eV": 5.7, "5 eV": 3.9}, "plasmonic_quality_−ε1/ε2_at_633_nm": 1.2, "colour_CIELAB": {"L*": 91, "a*": 0, "b*": 0, "C*": 0}, "sunlight_absorbed_by_an_opaque_piece_percent": 21, "daylight_through_a_10_nm_film_percent": 20, "width_of_hyperbolic_range_eV": 0.0, "absorption_of_a_small_sphere_in_water_um2_per_um3": {"400 to 700 nm": 13, "700 to 1350 nm": 2.5}, "mean_interband_ε2_from_800_to_2500_nm": 55}, "structure": {"cell": {"a": 4.922, "b": 7.476, "c": 13.551}, "sites": [["Au", "4a", 0, 0, 0], ["Au", "4c", 0, 0.4005, 0.25], ["Au", "8f", 0, 0.2872, 0.6291], ["Zn", "8f", 0, 0.3522, 0.0601], ["In", "4c", 0, 0.0441, 0.25]], "relaxed_in": "r²SCAN", "starting_structure": "a calculated one from the Alexandria database"}, "ground_state": {"method": "r²SCAN", "program": "dft", "energy_above_hull_meV_per_atom": 78, "magnetic_order": "none"}, "notes_on_the_results": {"notes": ["The free electrons' plasma energy is 6.55 eV (7.6 along a, 6.6 along b and 5.2 along c). The plasmon is given for light polarised along a, where the crystal conducts best. With the transitions between bands, the lowest plasmon lies at 10.65 eV, where that polarisation's ε₁ rises through zero and ε₂, with the free electrons' part, is 1.9.", "For light polarised along a, the ε₂ of the transitions between bands is already over 1 at 0.3 eV, the lowest energy that is looked at, so no onset is given. A clear window, in which it stays under 1 just above the plasmon, is looked for only where the plasmon lies under 5 eV.", "At 633 nm, depending on the polarisation, it reflects 83% along a, 76% along b and 78% along c, a contrast of 7 points.", "The absorption of a small sphere of it in water has no strong, clear peak between 0.5 and 5 eV, but rises to 113 μm² per μm³ by 5 eV. The sphere's plasmon needs ε₁ near −3.5 and a small ε₂."]}, "run_times": {"this_property": ["r²SCAN single point with independent-particle optics (14 atoms, 300 k-points, 75-point k-mesh for the optics, 190 bands, k·p interpolation between the k-points): 77 s on 16 vCPUs (Intel Xeon)."]}}